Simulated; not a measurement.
{"formula": "Ba4O3F2", "space_group": "C2/m", "property": "refractive index and optical absorption", "method": {"name": "r²SCAN by independent particles, moved to HSE06's gap, without excitons, local fields, phonons or spin–orbit coupling", "program": "dft", "known_error": "In our tests on 54 crystals with direct gaps over 1.2 eV, it missed the refractive index measured below the gap by 3% on average, while Abbe numbers were about a quarter too high, and absorption near the edge was often only half the measured."}, "notes": ["Coordinates of k are in the reciprocal axes of the conventional cell.", "The remaining notes are on the crystal's structure and ground state.", "The gap in r²SCAN is typically 20 to 30% too narrow, by our tests."], "structure": {"cell": {"a": 13.149, "b": 3.882, "c": 9.948, "beta": 123.81}, "sites": [["Ba", "4i", 0.2326, 0, 0.2945], ["Ba", "4i", 0.4108, 0, 0.1117], ["O", "2a", 0, 0, 0], ["O", "4i", 0.2096, 0, 0.8254], ["F", "4i", 0.3627, 0, 0.6178]], "relaxed_in": "r²SCAN", "starting_structure": "a calculated one from the Alexandria database"}, "values": {"refractive_index_at_long_wavelengths": 1.73, "electronic_permittivity": 3.0, "refractive_index_at_589_nm": 1.76, "refractive_index_at_589_nm_by_polarisation": {"nearly perpendicular to the bc plane": 1.76, "at 7° from c": 1.76, "along b": 1.77}, "birefringence_at_long_wavelengths": 0.016, "birefringence_at_589_nm": 0.014, "abbe_number": 33, "onset_of_direct_absorption_at_1_per_μm_eV": 4.53, "onset_above_band_gap_eV": 0.33, "onset_of_direct_absorption_at_10_per_μm_eV": 5.07, "direct_absorption_at_589_nm_per_μm": 0, "efficiency_of_an_ideal_solar_cell_0.5_μm_thick_by_direct_absorption_percent": 0.0}, "ground_state": {"method": "r²SCAN", "program": "dft", "energy_above_hull_meV_per_atom": 60, "magnetic_order": "none"}, "notes_on_the_results": {"notes": ["Every transition is moved up by 0.97 eV, which makes the least direct gap 4.49 eV, as in HSE06. The band gap in HSE06 is 4.21 eV, and without phonons nothing is absorbed between the two.", "The transition across r²SCAN's least direct gap, at the zone-boundary point k = (1, 0, 0), is weak: its Kane energy 2|p|²/m is 0.25 eV, as a mean over polarisations. The first transition at that point whose mean Kane energy is 1 eV or more lies 2.94 eV higher.", "Some polarisation reaches 1 per μm at 4.50 eV, and at 4.83 eV all of them do, a spread of 0.33 eV. The first polarisation lies along b and the last at 47° from c, 90° apart.", "Up to 11 eV, the mean ε₂, smoothed, has peaks of 1.6 at 5.6 eV, 3.1 at 8.2 eV and 3.6 at 9.7 eV.", "The onsets share the error of HSE06's gap. In our tests on crystals other than halides to which it gave 4 to 6 eV, HSE06 missed 14 measured band gaps by 0.4 eV on average, nearly always too narrow, and 28 edges of absorption by as much, either way."]}, "run_times": {"this_property": ["HSE06 single point with band energies (9 atoms, 30 k-points, bands at 4 k-points): 8 s on 16 vCPUs (AMD EPYC).", "r²SCAN single point with independent-particle optics, 2 runs (9 atoms, 108 k-points): 14 s (1 k-point for the optics, 41 empty bands) and 5.3 min (60 empty bands) on 4 vCPUs (AMD EPYC).", "Together these used 24 vCPU-minutes."]}}